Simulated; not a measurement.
{"formula": "K2Ga2As2O7", "space_group": "P-3m1", "property": "electric field gradients and quadrupole couplings", "method": {"name": "r²SCAN", "program": "dft", "known_error": "In our tests on 74 crystals, 83 quadrupole couplings of various elements lay typically 10% from the measured ones, and within 25% four times in five, though small ones can be far off."}, "notes": ["The gradients are for atoms at rest. Vzz is the tensor's principal value of largest size. A coupling is the size of eQVzz/h, for the isotope's tabulated quadrupole moment Q (Stone, IAEA, INDC(NDS)-0833, 2021). A site's number counts its element's sites in the structure's order.", "The remaining notes are on the crystal's structure and ground state.", "The gap in r²SCAN is typically 20 to 30% too narrow, by our tests."], "values": {"sites": {"K": {"Vzz_1e21_V_per_m2": 1.09, "asymmetry": 0.0, "isotope": "39K", "quadrupole_coupling_size_MHz": 1.58, "highest_NQR_line_MHz": 0.792}, "Ga": {"Vzz_1e21_V_per_m2": -3.46, "asymmetry": 0.0, "isotope": "69Ga", "quadrupole_coupling_size_MHz": 14.3, "highest_NQR_line_MHz": 7.14}, "As": {"Vzz_1e21_V_per_m2": -25.4, "asymmetry": 0.0, "Vzz_axis": "along c", "isotope": "75As", "quadrupole_coupling_size_MHz": 191, "highest_NQR_line_MHz": 95.3}, "O1": {"Vzz_1e21_V_per_m2": 11.4, "asymmetry": 0.0, "isotope": "17O", "quadrupole_coupling_size_MHz": 7.08, "highest_NQR_line_MHz": 2.12}, "O2": {"Vzz_1e21_V_per_m2": 9.58, "asymmetry": 0.51, "isotope": "17O", "quadrupole_coupling_size_MHz": 5.93, "highest_NQR_line_MHz": 1.7}}}, "structure": {"cell": {"a": 5.552, "c": 8.404}, "sites": [["K", "2d", "1/3", "2/3", 0.4068], ["Ga", "2c", 0, 0, 0.2099], ["As", "2d", "1/3", "2/3", 0.814], ["O", "1a", 0, 0, 0], ["O", "6i", 0.1765, 0.8235, 0.7011]], "relaxed_in": "r²SCAN", "starting_structure": "a guess, made by putting other elements into another crystal's structure, and relaxing or resizing it with learned potentials"}, "ground_state": {"method": "r²SCAN", "program": "dft", "energy_above_hull_meV_per_atom": 0, "magnetic_order": "none"}, "notes_on_the_results": {"notes": ["By Löwdin's projections, As's p orbital along the axis of Vzz holds 1.01 electrons, and the two across it 0.59 each on average. These counts move charge from anions to cations, so they compare only between sites with like neighbours, and to about 0.03 electron. In our tests such counts followed large changes of a gradient, but not always those of about 10%."]}, "run_times": {"this_property": ["r²SCAN single point with electric field gradients (13 atoms, 240 k-points): 18 s on 4 vCPUs (Intel Xeon).", "r²SCAN single point (13 atoms, 240 k-points): 25 s on 4 vCPUs (Intel Xeon).", "Together these used 2.9 vCPU-minutes."]}}